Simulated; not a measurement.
{"formula": "BaGe(BO3)2", "space_group": "R-3", "property": "lattice thermal conductivity", "of": {"temperature_K": 300}, "method": {"name": "the phonons' Boltzmann equation with three-phonon, four-phonon and isotope scattering, and wave-like tunnelling between branches, on forces from r²SCAN", "program": "The DFT code, phono3py 4.13 and FourPhonon 1.3, with our own scripts for the force constants", "known_error": "In our test of r²SCAN near 300 K on 44 crystals that are bonded in three dimensions, it lay typically 13% above single crystals' measured values and 50% above polycrystals', and one in ten was off by a factor of 2."}, "notes": ["The crystal is taken as perfectly ordered, and any mixing of its elements on one kind of site, as in a solid solution, would usually lower the conductivity, and greatly if their masses differ widely.", "The conductivity is a mean over directions, for the perfect lattice as it is at 0 K, whether or not that survives to this temperature.", "The force constants were fitted to the forces in 142 randomly displaced supercells, with Born charges found by perturbation theory with r²SCAN.", "The strongest bonds set the cubic forces' share, which says little of a loosely held atom.", "The carriers' medians are weighted by the heat that each mode carries, and that of the free path needn't be the product of the other two. These medians follow whichever modes still carry the heat, so more scattering can raise them.", "The carriers' speed along a direction is only its part that way, and the figures that name no direction are of the mean.", "Branches are counted from the lowest at each wavevector.", "The phonons' mesh has 1,089 wavevectors, and a listed mode's share of the heat is that of all its equivalent wavevectors together. The modes nearest Γ also stand for the longer waves that the mesh misses, so their shares, and those of the lowest frequencies, depend on the mesh.", "Tunnelling between branches is in the conductivity, and is left out of the shares of the heat and of the medians.", "Wavevectors q are in the reciprocal axes of the conventional cell.", "The remaining notes are on the crystal's structure and ground state.", "The gap in r²SCAN is typically 20 to 30% too narrow, by our tests."], "structure": {"cell": {"a": 4.852, "c": 17.273}, "sites": [["Ba", "3a", 0, 0, 0], ["Ge", "3b", 0, 0, 0.5], ["B", "6c", 0, 0, 0.2253], ["O", "18f", 0.0193, 0.4318, 0.8974]], "relaxed_in": "r²SCAN", "starting_structure": "a calculated one from the Open Quantum Materials Database"}, "values": {"conductivity_W_per_m_K": 6.4, "conductivity_by_axis_W_per_m_K": {"a": 8.0, "b": 8.0, "c": 3.2}, "isotopically_pure_conductivity_W_per_m_K": 6.5, "conductivity_in_100_nm_grains_W_per_m_K": 4.3, "conductivity_by_axis_within_one_100_nm_grain_W_per_m_K": {"a": 5.4, "b": 5.4, "c": 2.0}, "frequency_below_which_heat_is_carried_in_100_nm_grains_cm-1": {"50%": 86, "90%": 267}, "percent_of_heat_by_the_lowest_three_branches_in_100_nm_grains": 53, "lattice_thermal_diffusivity_mm2_per_s": 2.9, "isochoric_heat_capacity_MJ_per_m3_K": 2.22, "heat_carriers": {"median_free_path_nm": 37, "median_speed_km_per_s": 3.1, "median_lifetime_ps": 14, "percent_of_heat_capacity_that_carries_half_the_heat": 0.91}, "heat_carriers_along_the_best_direction": {"median_speed_km_per_s": 2.5, "median_lifetime_ps": 11, "percent_of_heat_capacity_that_carries_half_the_heat": 0.77}, "heat_carriers_along_the_worst_direction": {"median_speed_km_per_s": 2.0, "median_lifetime_ps": 18, "percent_of_heat_capacity_that_carries_half_the_heat": 0.32}, "frequency_below_which_heat_is_carried_cm-1": {"50%": 59, "90%": 224}, "percent_of_heat_by_frequency_cm-1": {"0 to 50": 28, "50 to 100": 40, "100 to 150": 10, "150 to 200": 9, "200 to 250": 6, "250 to 300": 2, "300 to 350": 1, "over 350": 4}, "percent_of_heat_by_branch": {"1": 21, "2": 25, "3": 21, "4": 3, "5": 8, "6": 6, "7 to 30": 15}, "modes_that_carry_the_most_heat": [{"branch": 3, "at": "q = (1/11, 0, 0)", "equivalent_wavevectors": 6, "frequency_cm-1": 55, "speed_km_per_s": 7.0, "lifetime_ps": 33, "percent_of_heat": 9.5}, {"branch": 2, "at": "q = (1/11, 0, 0)", "equivalent_wavevectors": 6, "frequency_cm-1": 34, "speed_km_per_s": 4.4, "lifetime_ps": 46, "percent_of_heat": 5.2}, {"branch": 2, "at": "q = (1/11, 0, 1/3)", "equivalent_wavevectors": 6, "frequency_cm-1": 32, "speed_km_per_s": 3.9, "lifetime_ps": 44, "percent_of_heat": 3.3}, {"branch": 2, "at": "q = (0, 1/11, 1/3)", "equivalent_wavevectors": 6, "frequency_cm-1": 39, "speed_km_per_s": 4.7, "lifetime_ps": 29, "percent_of_heat": 3.2}, {"branch": 3, "at": "q = (0, 1/11, 1/3)", "equivalent_wavevectors": 6, "frequency_cm-1": 58, "speed_km_per_s": 6.0, "lifetime_ps": 15, "percent_of_heat": 2.8}, {"branch": 3, "at": "q = (1/11, 0, 1/3)", "equivalent_wavevectors": 6, "frequency_cm-1": 63, "speed_km_per_s": 6.2, "lifetime_ps": 14, "percent_of_heat": 2.6}, {"branch": 1, "at": "q = (1/11, 0, 1/3)", "equivalent_wavevectors": 6, "frequency_cm-1": 28, "speed_km_per_s": 3.0, "lifetime_ps": 52, "percent_of_heat": 2.3}, {"branch": 3, "at": "q = (0, 0, 1/3)", "equivalent_wavevectors": 2, "frequency_cm-1": 32, "speed_km_per_s": 4.9, "lifetime_ps": 47, "percent_of_heat": 2.1}], "heat_capacity_weighted_anharmonic_linewidth_percent_of_frequency": 1.7, "cubic_forces_at_classical_thermal_displacements_percent_of_harmonic": 13, "four_phonon_percent_of_heat_carrying_phonons_scattering": 11, "tunnelling_percent_of_conductivity": 4}, "ground_state": {"method": "r²SCAN", "program": "dft", "energy_above_hull_meV_per_atom": 30, "magnetic_order": "none"}, "notes_on_the_results": {"notes": ["The conductivity would be 13% higher without four-phonon scattering, and 2% lower in the relaxation-time approximation.", "Our own correction for the longest sound waves, which phono3py's mesh samples poorly, gives 14% of the conductivity.", "The grains' walls are taken to scatter every phonon. The conductivity in grains includes 0.24 W/(m K) of tunnelling, which was calculated again with the walls' scattering added to the modes' widths. The values by axis within one grain include tunnelling.", "Tunnelling isn't calculated again for the mean values without four-phonon scattering and with one isotope of each element, but is held at 0.25 W/(m K).", "By the fitted force constants, the lowest optical mode at Γ is 105 cm⁻¹, moving the atoms mostly perpendicular to c, with 57% of its kinetic energy on Ba, 23% on O and 16% on Ge; and the lowest mode of the waves that double the cell, at q = (0, 0, 3/2), is 67 cm⁻¹, moving the atoms mostly perpendicular to c, with 90% of its kinetic energy on Ba. A mode can be low because its atoms are heavy, so these shares needn't show which atom is held most loosely.", "A separate calculation of its harmonic spectrum, by frozen waves, found no imaginary mode at its own wavevectors."]}, "run_times": {"this_property": ["Drawing of randomly displaced supercells: 1 s on 4 vCPUs (Intel Xeon).", "r²SCAN single point, 144 runs: from 7 s (30 atoms, 2×2×2 k-mesh) to 19 s (40 atoms, 12 k-points) on 4 vCPUs (AMD EPYC), summing to 29 min.", "r²SCAN single point, 2 runs (50 atoms, 12 k-points): 7 to 8 s each on 16 vCPUs (AMD EPYC).", "r²SCAN DFPT permittivity and Born charges with their ground state (10 atoms, 81 k-points, further k-points of its own for the field's response): 11 s on 16 vCPUs (AMD EPYC).", "phono3py and FourPhonon, phonon Boltzmann transport with three-phonon scattering and randomly sampled four-phonon processes, after a fit of force constants to given forces (10 atoms, 1,089 three-phonon q-points): 3.8 min on 16 vCPUs (AMD EPYC).", "Together these used 3.1 vCPU-hours."]}}